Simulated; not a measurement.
{"formula": "CsLaP4O12", "space_group": "P2_1", "property": "relaxed structure and ground state", "method": {"name": "PBE", "program": "dft", "in_general": "The crystal is relaxed with density functional theory in a plane-wave PAW code, using PBE, a GGA functional, with spin. DFT starts from a learned potential's guess (PET-MAD or PET-OMat) where that lies near the starting structure, and from the starting structure too where the guess goes far. A few collinear magnetic orders are tried wherever a moment survives, and the relaxation keeps the starting symmetry unless such an order lowers it. All this is at 0 K, for perfectly ordered crystals, without zero-point energy, spin–orbit coupling, a Hubbard U or long-range dispersion forces."}, "structure": {"cell": {"a": 7.328, "b": 9.431, "c": 8.982, "beta": 99.45}, "sites": [["Cs", "2a", 0.1713, 0.0024, 0.1737], ["La", "2a", 0.2986, 0.8356, 0.6978], ["P", "2a", 0.1469, 0.4606, 0.5433], ["P", "2a", 0.1936, 0.4096, 0.2271], ["P", "2a", 0.4147, 0.6118, 0.0743], ["P", "2a", 0.4376, 0.227, 0.6243], ["O", "2a", 0.0064, 0.8678, 0.816], ["O", "2a", 0.0391, 0.8904, 0.4912], ["O", "2a", 0.1634, 0.5956, 0.6325], ["O", "2a", 0.2281, 0.4906, 0.3892], ["O", "2a", 0.2258, 0.5391, 0.1156], ["O", "2a", 0.2874, 0.3493, 0.6394], ["O", "2a", 0.3417, 0.2992, 0.2283], ["O", "2a", 0.3473, 0.0852, 0.5935], ["O", "2a", 0.3557, 0.6848, 0.9271], ["O", "2a", 0.4293, 0.7814, 0.4726], ["O", "2a", 0.4283, 0.0072, 0.9081], ["O", "2a", 0.4536, 0.7351, 0.2017]], "relaxed_in": "PBE", "starting_structure": "a measured one from the Crystallography Open Database", "before_relaxation": {"space_group": "P2_1", "cell": {"a": 7.218, "b": 9.254, "c": 8.864, "beta": 99.38}, "sites": [["Cs", "2a", 0.174, 0, 0.1749], ["La", "2a", 0.2978, 0.8346, 0.6973], ["P", "2a", 0.1474, 0.459, 0.544], ["P", "2a", 0.1946, 0.411, 0.2282], ["P", "2a", 0.4168, 0.6121, 0.0731], ["P", "2a", 0.4393, 0.2267, 0.6251], ["O", "2a", 0.005, 0.8675, 0.8175], ["O", "2a", 0.0374, 0.8892, 0.489], ["O", "2a", 0.1624, 0.5924, 0.6349], ["O", "2a", 0.2231, 0.4913, 0.3886], ["O", "2a", 0.2305, 0.54, 0.117], ["O", "2a", 0.2875, 0.3465, 0.6333], ["O", "2a", 0.3433, 0.3007, 0.2329], ["O", "2a", 0.3521, 0.0841, 0.5941], ["O", "2a", 0.3567, 0.6851, 0.9257], ["O", "2a", 0.423, 0.7828, 0.4651], ["O", "2a", 0.4263, 0.0062, 0.9106], ["O", "2a", 0.4607, 0.7361, 0.1993]]}}, "values": {"volume_Å3_per_atom": 17.01, "density_g_per_cm3": 3.19, "formation_energy_eV_per_atom": -2.46, "band_gap_eV": 5.06, "least_direct_gap_eV": 5.06, "magnetic_order": "none"}, "measured": ["Measured at an unlisted temperature: a = 7.218 Å, b = 9.254 Å, c = 8.864 Å and β = 99.38° (Sun et al., Acta Crystallographica E, 2004; COD 2203259). The relaxed volume is 4.8% larger. In the measured cell, the relaxed fractional coordinates put every atom within 0.08 Å of its measured place."], "notes_on_the_results": {"notes": ["Relaxed CsLaP₄O₁₂: space group P2_1, 36 atoms in the primitive cell, 17.01 Å³ per atom, 3.19 g/cm³", "Neighbours: Cs has 10 O at 3.07 to 3.86 Å [3 more O at 4.08 to 4.19 Å]. La has 8 O at 2.43 to 2.63 Å. P1, P2, P3 and P4 have 4 O at 1.49 to 1.64 Å. O1 has 1 P at 1.51 Å, 1 La at 2.56 Å and 2 Cs at 3.48 and 3.69 Å. O2, O3, O7 and O11 have 1 P at 1.50 Å, 1 La at 2.48 to 2.63 Å and 1 Cs at 3.07 to 3.35 Å. O4 and O6 have 2 P at 1.61 to 1.63 Å (131 to 143° apart). O5 and O12 have 2 P at 1.62 to 1.64 Å (130 to 132° apart) and 1 Cs at 3.24 to 3.59 Å. O8 and O10 have 1 P at 1.50 Å, 1 La at 2.43 to 2.58 Å and 1 Cs at 3.67 to 3.86 Å. O9 has 1 P at 1.49 Å and 1 La at 2.48 Å. The shortest Cs–P distance is 3.74 Å.", "Formation energy: −2.460 eV per atom, from bcc Cs (space group Im-3m), double hcp La (space group P6_3/mmc), black P (space group Cmce; measured enthalpies usually start from red P or else from white P, which lies higher) and O₂ molecules.", "Magnetism: no moments survive from a start with parallel spins.", "Band gap (PBE): 5.06 eV, direct, at a point near k = (0.47, 0, 0.2). The valence bands are as high at the zone-boundary point k = (0.5, 0, 0), to within 0.01 eV. The conduction bands are as low at the zone-boundary point k = (0, 0, 0.5), to within 0.01 eV. Here k is in the reciprocal axes of the conventional cell."]}, "run_times": {"this_calculation": ["The learned potential PET-MAD, first guess at the structure, which DFT may not use (36 atoms): 20 s on 4 vCPUs (AMD EPYC).", "PBE single point (36 atoms, 16 k-points, spin-polarised): 52 s on 4 vCPUs (AMD EPYC).", "PBE single point (36 atoms, 60 k-points): 21 s on 16 vCPUs (AMD EPYC).", "PBE relaxation (36 atoms, 16 k-points, 10 steps): 17 s on 16 vCPUs (AMD EPYC).", "PBE single point with band energies, 2 runs (36 atoms, 16 k-points): 15 s (bands at 34 k-points) and 48 s (bands at 70 k-points) on 16 vCPUs.", "Together these used 32 vCPU-minutes."]}}